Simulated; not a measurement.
{"formula": "InPS4", "space_group": "I-4", "property": "refractive index and optical absorption", "method": {"name": "r²SCAN by independent particles, moved to HSE06's gap, without excitons, local fields, phonons or spin–orbit coupling", "program": "dft", "known_error": "In our tests on 54 crystals with direct gaps over 1.2 eV, it missed the refractive index measured below the gap by 3% on average, while Abbe numbers were about a quarter too high, and absorption near the edge was often only half the measured."}, "notes": ["The onsets share the error of HSE06's gap. In our tests on 150 semiconductors to which it gave 1 to 4 eV, HSE06 missed the measured gap by 0.3 eV on average, and was up to about 1 eV too narrow in ionic ones.", "Coordinates of k are in the reciprocal axes of the conventional cell.", "The remaining notes are on the crystal's structure and ground state.", "The gap in r²SCAN is typically 20 to 30% too narrow, by our tests."], "caution": "The crystal's structure or ground state is in some doubt; see the notes after the results.", "values": {"refractive_index_at_long_wavelengths": 2.3, "electronic_permittivity": 5.3, "refractive_index_at_589_nm": 2.42, "refractive_index_at_589_nm_by_polarisation": {"across c": 2.43, "along c": 2.38}, "birefringence_at_long_wavelengths": 0.057, "birefringence_at_589_nm": 0.049, "abbe_number": 15, "onset_of_direct_absorption_at_1_per_μm_eV": 3.64, "onset_above_band_gap_eV": 0.15, "onset_of_direct_absorption_at_10_per_μm_eV": 4.05, "direct_absorption_at_589_nm_per_μm": 0, "efficiency_of_an_ideal_solar_cell_0.5_μm_thick_by_direct_absorption_percent": 0.7}, "measured": ["Measured: refractive index 2.4518 (at 577 nm, along c).", "Measured: refractive index 2.3495 (at 643.8 nm, in the basal plane).", "Measured: refractive index 2.475 (at 546 nm, along c).", "Measured: refractive index 2.3963 (at 546 nm, in the basal plane).", "Measured: refractive index 2.3784 (at 577 nm, in the basal plane)."], "structure": {"cell": {"a": 5.752, "c": 9.052}, "sites": [["In", "2a", 0, 0, 0], ["P", "2c", 0, 0.5, 0.25], ["S", "8g", 0.1952, 0.2685, 0.3693]], "relaxed_in": "r²SCAN", "starting_structure": "a measured one from the Crystallography Open Database"}, "ground_state": {"method": "r²SCAN", "program": "dft", "energy_above_hull_meV_per_atom": 0, "magnetic_order": "none"}, "notes_on_the_results": {"notes": ["Every transition is moved up by 0.69 eV, which makes the least direct gap 3.61 eV, as in HSE06. The band gap in HSE06 is 3.49 eV, and without phonons nothing is absorbed between the two.", "The transition across r²SCAN's least direct gap, at the zone-boundary point k = (0.5, 0.5, 0), is allowed: its Kane energy 2|p|²/m is 1.1 eV, as a mean over polarisations (0.00 across c and 3.4 along c).", "Some polarisation reaches 1 per μm at 3.61 eV, and at 3.94 eV all of them do, a spread of 0.33 eV. By axis, it is first reached at 3.94 eV across c and 3.61 eV along c.", "Up to 11 eV, the mean ε₂, smoothed, has 5 peaks, of which the lowest in energy and the most prominent are 6.1 at 4.3 eV, 9.3 at 5.6 eV, 7.1 at 9.0 eV and 5.7 at 10.1 eV.", "The remaining notes are on the crystal's structure and ground state.", "Learned potentials relaxed some other structures of this formula and put them higher, and DFT didn't calculate them, so one may still be lower."]}, "run_times": {"this_property": ["HSE06 single point with band energies (6 atoms, 4×4×4 k-mesh, bands at 1 k-point): 23 s on 16 vCPUs (AMD EPYC).", "r²SCAN single point with independent-particle optics, 2 runs (6 atoms, 5×5×5 k-mesh): 10 s (1 k-point for the optics, 13 empty bands) and 60 s (28 empty bands) on 4 vCPUs (AMD EPYC).", "Together these used 11 vCPU-minutes."]}}